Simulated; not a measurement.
{"formula": "Y3As2P", "space_group": "P-3m1", "property": "relaxed structure and formation energy", "method": {"name": "r²SCAN", "program": "dft", "known_error": "On compounds other than oxides and halides in our tests, it missed measured formation enthalpies by 0.06 eV per atom and volumes by 1.6% on average. Its competing phases and elements may have used one too. Put on one zero, their energies agreed within 0.13 meV per atom in nine of ten, but about one magnetic run in fifty ended in another state."}, "notes": ["A learned potential took the relaxation's first steps, and DFT finished it. No distortion of lower symmetry was looked for, except any that an order of spins or orbitals brings, so the crystal may be unstable against one.", "The hull is built from a list of measured and predicted phases of these elements, in the same method. Most of those were relaxed by a learned potential and then loosely by DFT, which in a few left the potential's cell as it was.", "In our tests the cohesive energies of 22 transition metals missed by 0.4 eV per atom on average, and a compound carries its elements' errors in proportion.", "The states at the Fermi level are averaged over about 0.1 eV.", "A label such as Y1 counts that element's sites, in the structure's order.", "The formation energy is relative to hcp Y (ferromagnetic in r²SCAN, unlike the real metal; the moments lower that metal by about 40 meV per Y atom), black As (not its usual form) and black P (measured enthalpies usually start from red P or else from white P, which lies higher).", "Our list of phases has no other structure of this formula, so none was compared."], "structure": {"cell": {"a": 4.084, "c": 10.012}, "sites": [["Y", "1a", 0, 0, 0], ["Y", "2d", "1/3", "2/3", 0.3384], ["As", "2d", "1/3", "2/3", 0.8311], ["P", "1b", 0, 0, 0.5]], "relaxed_in": "r²SCAN", "before_relaxation": {"source": "a calculated one from the Open Quantum Materials Database", "space_group": "P-3m1", "cell": {"a": 4.084, "c": 10.015}, "sites": [["Y", "1a", 0, 0, 0], ["Y", "2d", "1/3", "2/3", 0.3393], ["As", "2d", "1/3", "2/3", 0.8309], ["P", "1b", 0, 0, 0.5]]}}, "values": {"formation_energy_eV_per_atom": -1.832, "energy_above_hull_meV_per_atom": 3, "cohesive_energy_eV_per_atom": 5.41, "band_gap_eV": 0.0, "states_at_fermi_level_per_eV_per_atom": 0.08, "unenhanced_sommerfeld_coefficient_mJ_per_K2_per_mol_of_atoms": 0.18, "density_g_per_cm3": 5.14, "volume_Å3_per_atom": 24.11, "magnetic_order": "none", "dimensions_of_bonding": 3, "is_polar": false, "nearest_neighbours_Å": {"Y–P": 2.86, "Y–As": 2.9}, "neighbours": {"Y1": "6 As at 2.90 Å [YAs₆ octahedron]", "Y2": "3 P at 2.86 Å and 3 As at 2.91 Å [YP₃As₃ octahedron]", "As": "6 Y (3 at 2.90 and 3 at 2.91 Å)", "P": "6 Y at 2.86 Å"}, "lowest_mixture_of_other_formulas": [{"formula": "YAs", "space_group": "Fm-3m", "share_of_atoms": 0.667, "formation_energy_eV_per_atom": -1.816, "structure_is_from": "the Materials Project"}, {"formula": "YP", "space_group": "Fm-3m", "share_of_atoms": 0.333, "formation_energy_eV_per_atom": -1.872, "structure_is_from": "the Materials Project"}], "energy_above_that_mixture_meV_per_atom": 3}, "notes_on_the_results": {"notes": ["Through its 6 As, Y1 shares edges with 12 Y, and corners with 6 Y (Y–As–Y 180°). Through its 3 As and 3 P, Y2 shares edges with 12 Y, and corners with 6 Y (Y–P/As–Y 180°).", "No lower state came from starting with parallel spins.", "It has no gap, as the valence and conduction bands overlap, by at least 0.57 eV."]}, "run_times": {"relaxation_and_ground_state": ["The learned potential PET-MAD, first guess at the structure, which DFT may not use (6 atoms): 10 s on 4 vCPUs (Intel Xeon).", "r²SCAN single point, 5 runs (6 atoms): from 7 s (243 k-points, light settings) to 14 s (576 k-points) on 4 vCPUs (AMD EPYC), summing to 50 s.", "r²SCAN relaxation (6 atoms, 243 k-points, 4 steps): 10 s on 4 vCPUs (AMD EPYC).", "r²SCAN single point with band energies, 2 runs (6 atoms, 400 k-points): 12 s (bands at 26 k-points) and 22 s (bands at 206 k-points) on 4 vCPUs (AMD EPYC).", "r²SCAN single point with band energies (6 atoms, 400 k-points, bands at 624 k-points): 12 s on 16 vCPUs (AMD EPYC).", "Together these used 10 vCPU-minutes."]}}